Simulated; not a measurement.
{"formula": "Ce(SO4)(OH)", "space_group": "P2_1/c", "property": "band gap", "method": {"name": "HSE06, without phonons or spin–orbit coupling", "program": "dft", "known_error": "We have no test on such magnets, and in our tests on 44 magnetic insulators of 3d metals HSE06 missed the measured gap by 0.7 eV on average."}, "notes": ["The remaining notes are on the crystal's structure and ground state.", "r²SCAN+U can choose the wrong magnetic order, or give one to a crystal that really has none."], "caution": "The crystal's structure or ground state is in some doubt; see the notes after the results.", "values": {"band_gap_eV": 4.63, "gap_type": "direct", "valence_top_at": "Γ", "conduction_bottom_at": "Γ", "least_direct_gap_eV": 4.63, "sizes_of_the_largest_moments_within_atomic_spheres_μB": {"Ce": 0.95}}, "structure": {"cell": {"a": 4.541, "b": 12.606, "c": 7.099, "beta": 111.41}, "sites": [["Ce", "4e", 0.1612, 0.0672, 0.3045], ["H", "4e", 0.2063, 0.6544, 0.9681], ["S", "4e", 0.4024, 0.144, 0.885], ["O", "4e", 0.1993, 0.0684, 0.9478], ["O", "4e", 0.2249, 0.2429, 0.8147], ["O", "4e", 0.2328, 0.5866, 0.0373], ["O", "4e", 0.3072, 0.6652, 0.4422], ["O", "4e", 0.4691, 0.0949, 0.7157]], "relaxed_in": "r²SCAN+U (U = 1 eV on Ce)", "starting_structure": "a measured one from the Crystallography Open Database"}, "ground_state": {"method": "r²SCAN+U", "program": "dft", "energy_above_hull_meV_per_atom": 0, "band_gap_eV": 1.97, "magnetic_order": "ferromagnetic", "kind_of_order_is_decided_in_this_method": false}, "notes_on_the_results": {"notes": ["Both edges belong to the majority spin.", "The remaining notes are on the crystal's structure and ground state.", "The magnetic order is undecided, since the lowest states are too close to rank with confidence."]}, "run_times": {"this_property": ["HSE06 single point with band energies (32 atoms, 20 k-points, bands at 7 k-points, spin-polarised): 30 min on 16 vCPUs (AMD EPYC)."]}}